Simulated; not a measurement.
{"film": "amorphous In–Zn oxide (In:Zn = 2:1)", "defect": "an oxygen vacancy", "method": "Plane-wave PAW DFT in VASP 6.6.1, with the potentials In_d, Ga_d_GW, Zn, O and H, at 450 eV, in a periodic amorphous cell of about 72 metal atoms, made self-consistent at the one k-point (¼, ¼, ¼). Each run begins with a rough one in PBEsol, which in a charged cell gives a BRMIX warning, as it starts from neutral atoms. Every run is a single point at a structure that r²SCAN relaxed in our DFT code, in a cell that a learned potential had quenched. A defect's structure is a minimum from a search about one site. It needn't be the lowest there, nor its charge the stable one. The cell has one defect for about 100 O, and a uniform background cancels any charge. Its O are matched to the perfect film's by the least movement, which also names any vacant site, and a distance from the defect is from the nearest of that site and its H. The O K edge is the absorption of X-rays by one O's 1s electron, in the dipole approximation, as the mean of three polarisations. The cell is made self-consistent, without spin, with a whole 1s electron or half of one taken from that O and from the cell, in the meta-GGA r²SCAN or LAK. With that density held, the empty levels are found at four special k-points. A line's energy is its level, plus the cost in total energy of the whole hole in the same functional, plus one constant for each method, which puts crystalline ZnO's highest peak at 537.6 eV, the median of seven published spectra, which span 1.1 eV. Lines are Gaussians, 1 eV wide at half height, and there are no vibrations or excitations of a second electron. Everything is for 528 to 548 eV. The edge is where the cross-section first reaches 0.25 Mb, the mean energy is weighted by it, and a peak is a maximum that stands out by 3% of the highest. An initial-state shift is the depth of r²SCAN's 1s level with no hole, less the mean in the perfect cell. For that, the levels of the half of the atoms that lie furthest from the defect are aligned with the perfect cell's. The O is the hydroxyl's, or at a vacancy the one within 4 Å whose level the vacancy changes most, up or down. It's compared with the O at the same site of the perfect film. A film's spectrum would be the mean over all its O. The initial-state shifts aren't corrected for the charged defect's periodic images or background. In, Ga and Zn count as bonded to O within 2.65, 2.35 and 2.5 Å, and to H within 2.45, 2.2 and 2.25, and H to O within 1.3.", "film's_making": "The film is modelled by 8 cubic, periodic and stoichiometric cells of 168 atoms, with no surface and no hydrogen of their own. A learned potential cooled each from a melt, at 30 K/ps from 1,900 to 700 K, at no pressure. Most compositions were cooled more slowly, but those like this one then tend to crystallise. r²SCAN relaxed the cells to zero pressure, though a cube keeps a shear stress of about 1 GPa, and aged them: it put a vacancy (neutral, and +2) or a proton at each O, or a hydride beside each metal atom, relaxed, undid that and relaxed again, and kept any form that was over 0.04 eV lower with no O–O or metal–metal bond. A wider search can still find lower ones. A sputtered or ALD film isn't made so, and its structure may differ.", "known_errors": "At three sites in r²SCAN with a whole hole, a 3×3×3 mesh in place of the four k-points changed the cross-section by 1% on average, and moved the edge and peaks by at most 0.1 eV, though a faint peak can come or go. No larger cell was tried, and no second code has repeated a spectrum.", "lab_check": "Six measured peaks of crystalline β-Ga₂O₃, In₂O₃ and Mg(OH)₂ were compared with our nearest ones. On the scale that we had fixed beforehand, from the highest peaks of ZnO and MgO, r²SCAN's with a whole hole were 1.0 eV off on average, or 30% of the peaks' spacing, which misses our bar of 15%. That matched different peaks of MgO, so after seeing the spectra we set the scale here on ZnO alone. On it the miss is 0.5 eV (15%) with a whole hole in either functional, which is no fresh test. Half a hole does as well on the oxides, but gives no separate first peak in the hydroxide. The heights weren't checked, and we found no measured spectrum of a film like these or of a defect.", "series": "O K edges: oxygen vacancies in amorphous In–Zn oxide (In:Zn = 2:1)", "cell": {"name": "cell 2, site 156", "atoms_with_no_defect": "In48 Zn24 O96", "side_Å": 13.0, "film's_density_g/cm³": 6.48}, "charge": "+2", "metals_about_the_vacant_site_in_the_perfect_film": "In3Zn", "atoms_within_4_Å_of_the_defect_or_described_below,_by_their_numbers_in_this_cell,_xyz_in_Å": "the vacant site: 0.00 0.00 0.00; O 90: 1.07 0.92 1.22; Zn 66: -0.11 -0.46 1.86; In 24: 2.22 0.19 -0.38; O 158: -1.25 1.81 -0.75; In 31: -0.71 0.52 -2.44; O 111: 1.29 -0.03 -2.26; In 45: -0.27 2.48 0.99; O 74: -1.83 -1.15 1.79; O 145: -1.88 -1.26 -1.93; O 153: 0.97 -2.15 2.03; O 138: 2.44 -1.85 -0.60; In 9: -2.68 -1.70 0.01; O 131: -1.08 1.61 2.82; O 118: 2.83 2.27 -0.90; O 126: -0.35 -3.78 -0.34; O 100: 3.64 0.22 1.20; O 117: 0.44 2.34 -3.20; Zn 60: -0.39 3.50 -1.89", "O": "atom 90", "is": "the most changed O within 4 Å", "neighbours_(and_how_many_O_each_metal_has)": "Zn at 1.92 Å (4 O), In at 2.07 Å (5 O), In at 2.10 Å (6 O), In at 2.42 Å (6 O)", "from_the_defect_Å": 1.86, "in_the_perfect_film": "In at 2.04 Å (5 O), In at 2.12 Å (6 O), In at 2.30 Å (6 O), In at 2.42 Å (6 O)", "moved_from_there_Å": 1.28, "initial-state_shift_in_r²SCAN_eV": 0.71, "of_which_the_change_from_the_perfect_film_eV": 1.38, "absorption_in_the_perfect_film": {"cross-section_in_Mb_at_every_0.5_eV_from_528_eV": {"r²SCAN, whole hole": "0.00 0.00 0.00 0.01 0.03 0.06 0.14 0.27 0.47 0.72 0.86 0.83 0.73 0.67 0.66 0.62 0.58 0.63 0.64 0.62 0.65 0.76 0.85 0.79 0.69 0.63 0.55 0.47 0.41 0.34 0.31 0.30 0.31 0.31 0.28 0.25 0.25 0.30 0.34 0.34 0.32", "r²SCAN, half a hole": "0.00 0.00 0.01 0.03 0.06 0.11 0.19 0.31 0.51 0.72 0.85 0.88 0.79 0.73 0.74 0.69 0.71 0.74 0.71 0.70 0.79 0.94 0.98 0.91 0.87 0.82 0.74 0.63 0.51 0.44 0.40 0.40 0.39 0.35 0.30 0.28 0.32 0.36 0.35 0.32 0.34", "LAK, whole hole": "0.00 0.00 0.00 0.01 0.03 0.07 0.15 0.27 0.46 0.69 0.82 0.82 0.75 0.67 0.65 0.58 0.56 0.61 0.62 0.59 0.61 0.71 0.81 0.76 0.67 0.62 0.53 0.45 0.40 0.35 0.31 0.30 0.32 0.30 0.27 0.24 0.25 0.29 0.33 0.33 0.32"}, "peaks_in_eV_(and_Mb)": {"r²SCAN, whole hole": "533.1 (0.86), 536.8 (0.65), 539.0 (0.85)", "r²SCAN, half a hole": "533.4 (0.88), 536.5 (0.74), 538.8 (0.99), 546.6 (0.36)", "LAK, whole hole": "533.2 (0.84), 536.8 (0.62), 539.1 (0.81)"}, "edge_eV": {"r²SCAN, whole hole": 531.45, "r²SCAN, half a hole": 531.29, "LAK, whole hole": 531.42}, "mean_energy_eV": {"r²SCAN, whole hole": 538.29, "r²SCAN, half a hole": 538.4, "LAK, whole hole": 538.28}}, "absorption_with_the_defect": {"cross-section_in_Mb_at_every_0.5_eV_from_528_eV": {"r²SCAN, whole hole": "0.00 0.00 0.00 0.00 0.00 0.01 0.04 0.11 0.28 0.57 0.92 1.19 1.17 0.95 0.75 0.67 0.62 0.59 0.61 0.64 0.63 0.62 0.58 0.54 0.52 0.48 0.41 0.35 0.36 0.40 0.39 0.39 0.43 0.43 0.41 0.36 0.33 0.30 0.30 0.32 0.33", "r²SCAN, half a hole": "0.00 0.00 0.00 0.00 0.01 0.03 0.08 0.17 0.33 0.55 0.84 1.16 1.27 1.06 0.92 0.86 0.77 0.73 0.75 0.76 0.79 0.77 0.72 0.69 0.67 0.58 0.48 0.44 0.47 0.45 0.45 0.48 0.49 0.50 0.46 0.42 0.36 0.35 0.35 0.34 0.38", "LAK, whole hole": "0.00 0.00 0.00 0.00 0.00 0.01 0.05 0.13 0.32 0.63 0.96 1.16 1.09 0.90 0.71 0.64 0.59 0.56 0.59 0.62 0.59 0.58 0.54 0.52 0.50 0.47 0.40 0.35 0.35 0.39 0.38 0.38 0.41 0.42 0.40 0.36 0.33 0.30 0.30 0.31 0.33"}, "peaks_in_eV_(and_Mb)": {"r²SCAN, whole hole": "533.7 (1.22), 537.5 (0.64), 544.3 (0.44)", "r²SCAN, half a hole": "533.9 (1.28), 538.0 (0.79), 544.3 (0.50)", "LAK, whole hole": "533.6 (1.16), 537.4 (0.62), 544.3 (0.42)"}, "edge_eV": {"r²SCAN, whole hole": 531.94, "r²SCAN, half a hole": 531.76, "LAK, whole hole": 531.85}, "mean_energy_eV": {"r²SCAN, whole hole": 538.38, "r²SCAN, half a hole": 538.47, "LAK, whole hole": 538.33}}, "change_from_the_perfect_film_eV": {"edge": {"r²SCAN, whole hole": 0.49, "r²SCAN, half a hole": 0.47, "LAK, whole hole": 0.43}, "mean energy": {"r²SCAN, whole hole": 0.09, "r²SCAN, half a hole": 0.07, "LAK, whole hole": 0.05}}, "run_times": ["r²SCAN ground state, with core levels and field gradients, in VASP, 2 runs (167 to 168 atoms): 731 to 952 s each on 16 vCPUs (AMD EPYC).", "r²SCAN single point with a core hole, and its absorption at that density, in VASP, 2 runs (167 to 168 atoms): 2,002 to 2,022 s each on 16 vCPUs (AMD EPYC, Intel Xeon).", "r²SCAN single point with half a core hole, and its absorption at that density, in VASP, 2 runs (167 to 168 atoms): 1,628 to 2,111 s each on 16 vCPUs (AMD EPYC).", "LAK single point with a core hole, and its absorption at that density, in VASP, 2 runs (167 to 168 atoms): 2,362 to 2,802 s each on 16 vCPUs (AMD EPYC).", "LAK ground state, with core levels and field gradients, in VASP, 2 runs (167 to 168 atoms): 516 to 546 s each on 16 vCPUs (AMD EPYC, Intel Xeon)."]}